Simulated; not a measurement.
{"reaction": "In(iBu)Cl2 → InHCl2 + Me2C=CH2", "what": "β-Hydride elimination from iBu in dichloro(isobutyl)indium, in the gas", "ligands": {"iBu": "isobutyl"}, "about": "Each species is calculated as one uncharged molecule in vacuum, in its lowest form found, whatever its form in a real solid, liquid or vapour. Molecules are chosen to fill series, and some have never been made.", "series": ["β-Hydride elimination from iBu in M(iBu)Cl2, in the gas", "β-Hydride elimination from X in InCl2X, in the gas", "β-Hydride elimination from iBu in In(iBu)Z2, in the gas"], "method": {"program": "The DFT code, in Gaussian basis sets, with all electrons and scalar relativity (X2C).", "structures": "Shapes, conformers and spins were searched with the learned potential OrbMol-v2. The lowest few of each spin were then relaxed in PBE0-D3(BJ), which also gave the harmonic vibrations. That used x2c-TZVPPall on C and H, and the energies' basis on other atoms.", "energies": "Single points on those structures, each with a search for lower electronic states, in x2c-TZVPPall (quadruple zeta from K on) with added diffuse functions, and with no counterpoise correction. Open shells are unrestricted, and so is a singlet where that lowers it. Each species has the spin that is lowest in ωB97M-V, which is the main method. ωB97M(2) is a double hybrid.", "CCSD(T)": "On restricted Hartree–Fock orbitals, in x2c-TZVPPall, plus MP2's change on going to x2c-QZVPPall with added diffuse functions. Hf to Hg instead have cc-pwCVTZ-PP and cc-pwCVQZ-PP, with core potentials. The valence is correlated, with any shells just under it, and the rest is frozen. It isn't extrapolated to a complete basis.", "thermal_terms": "An ideal gas at 1 bar, of rigid rotors with PBE0-D3(BJ)'s unscaled harmonic vibrations. The entropy of modes under about 100 cm⁻¹ is damped by Grimme's formula. Only one conformer counts, so entropies and free energies of floppy molecules are rough. All the methods share these terms, and the spin–orbit shift.", "charges_and_bond_orders": "Intrinsic charges and spin populations come from the DFT code's own form of intrinsic atomic orbitals, and bond orders are Wiberg–Mayer indices in similar orbitals.", "spin_orbit_coupling": "Its shift is that of self-consistent two-component PBE0, in a triple-zeta basis with spin–orbit core potentials on heavy atoms. A light degenerate radical has its first-order lowering instead, and a free F, Cl or Br atom has its hydride's shift plus that lowering (an atom's from the DFT code's built-in PBE atom)."}, "check_against_measurements": "This kind of step is unchecked, as the check had no such case. On 16 measured enthalpies of reductive elimination (of H2, CH4, SiH4 or a halogen, mostly from groups 13 and 14), ωB97M-V is off by a mean of 11 kJ/mol (3.7%), and passes the marks that were set beforehand.", "check_of_the_search": "Of 139 random reactions that were searched again, with 2.5 times the effort and other random starts, 0 of 263 species and 2 of 32 saddles came out over 4 kJ/mol lower. The largest fall in a barrier was 41 kJ/mol (13%). The reaction enthalpies moved by a mean of 0.1 kJ/mol (0.04%). That leaves out 1 whose repeat hadn't ended.", "products_less_reactants": {"enthalpy_at_298_K_kJ_per_mol": {"ωB97M-V": 100.9, "PBE0-D3(BJ)": 111.2, "r²SCAN-D4": 102.8, "ωB97M(2)": 105.5, "CCSD(T)": 105.3}, "agreement": "The 5 values agree on its sign. They span 10 kJ/mol, or 10% of ωB97M-V's.", "its_parts_kJ_per_mol": {"ωB97M-V electronic energy": 119.6, "spin–orbit shift": 0.0, "PBE0-D3(BJ) zero-point energy": -19.6, "heating to 298 K": 0.9}, "PBE0-D3(BJ)_entropy_at_298_K_J_per_mol_K": 167, "ωB97M-V_Gibbs_energy_at_1_bar_kJ_per_mol": {"298 K": 51, "500 K": 14, "700 K": -23}, "D3(BJ)_dispersion's_part_of_PBE0's_value_kJ_per_mol": 14.3}, "barrier": {"path": "One step, in the reactant's spin, in which a hydrogen moves from the ligand's β carbon to the centre, through a four-membered ring. No other mechanism was searched, and one may be faster.", "no_result": "In 48 tries the learned potential OrbMol-v2 found no saddle point that joins these reactants and products. That doesn't show that there is none."}, "species": [{"species": "In(iBu)Cl2", "name": "dichloro(isobutyl)indium", "formula": "C4H9Cl2In", "spin": "singlet", "starts_relaxed": {"by the learned potential": 32, "by DFT, until clearly higher": 3}, "in_PBE0-D3(BJ)": {"bonds_to_the_centre": [{"ligand": "iBu", "count": 1, "distances_Å": {"In–C": 2.149}, "bond_order": 0.86, "relaxed_force_constant_N_per_m": 184, "ligand's_intrinsic_charge_e": -0.17}, {"ligand": "Cl", "count": 2, "distances_Å": {"In–Cl": 2.332}, "bond_order": 0.87, "relaxed_force_constant_N_per_m": 195, "ligand's_intrinsic_charge_e": -0.39}], "angles_degrees": {"C–In–Cl": [122, 128], "Cl–In–Cl": [110]}, "centre's_charge_e": {"intrinsic": 0.95, "Bader": 1.43}, "dipole_moment_D": 4.53, "highest_filled_level_eV": -8.07, "orbital_gap_eV": 6.51, "zero_point_energy_kJ_per_mol": 324.2, "entropy_at_298_K_J_per_mol_K": 435, "strongest_harmonic_infrared_bands_[cm⁻¹,km/mol]": [[344, 33], [357, 81], [1334, 37], [3104, 53], [3123, 51]], "atoms_Å": "In 0.000 0.000 0.000; C -3.417 0.540 0.418; C -2.535 1.771 0.285; C -2.075 2.268 1.647; C -1.363 1.528 -0.653; H -2.878 -0.274 0.915; H -4.302 0.753 1.020; H -3.753 0.181 -0.557; H -3.139 2.566 -0.174; H -2.926 2.523 2.281; H -1.445 3.156 1.556; H -1.502 1.495 2.171; H -1.690 1.211 -1.646; H -0.748 2.421 -0.783; Cl -0.106 -1.283 1.945; Cl 1.877 -0.596 -1.249"}}, {"species": "InHCl2", "name": "dichlorohydridoindium", "formula": "HCl2In", "spin": "singlet", "starts_relaxed": {"by the learned potential": 16, "by DFT, until clearly higher": 3}, "in_PBE0-D3(BJ)": {"bonds_to_the_centre": [{"ligand": "H", "count": 1, "distances_Å": {"In–H": 1.695}, "bond_order": 0.89, "relaxed_force_constant_N_per_m": 211, "ligand's_intrinsic_charge_e": -0.16}, {"ligand": "Cl", "count": 2, "distances_Å": {"In–Cl": 2.314}, "bond_order": 0.92, "relaxed_force_constant_N_per_m": 215, "ligand's_intrinsic_charge_e": -0.38}], "angles_degrees": {"Cl–In–Cl": [112], "Cl–In–H": [124]}, "centre's_charge_e": {"intrinsic": 0.91, "Bader": 1.44}, "dipole_moment_D": 2.55, "highest_filled_level_eV": -8.94, "orbital_gap_eV": 6.95, "zero_point_energy_kJ_per_mol": 21.4, "entropy_at_298_K_J_per_mol_K": 312, "strongest_harmonic_infrared_bands_[cm⁻¹,km/mol]": [[360, 161], [378, 42], [465, 40], [1901, 87]], "atoms_Å": "In 0.000 0.000 0.000; H -1.133 -0.720 -1.036; Cl 2.252 -0.532 0.026; Cl -0.516 1.632 1.557"}}, {"species": "Me2C=CH2", "name": "isobutene", "formula": "C4H8", "smiles": "C=C(C)C", "spin": "singlet"}], "run_times": ["search over shapes, conformers and spins, with the learned potential OrbMol-v2, 3 runs (4 to 16 atoms): 15 to 67 s each on 4 vCPUs (AMD EPYC, Intel Xeon).", "PBE0-D3(BJ) relaxations and vibrations, in the DFT code (16 atoms): 350 s on 8 vCPUs (AMD EPYC).", "single points in four functionals, with PBE0's charges and bond orders, in the DFT code (16 atoms): 140 s on 8 vCPUs (AMD EPYC).", "PBE0-D3(BJ) relaxations and vibrations, in the DFT code, 2 runs (4 to 12 atoms): 16 to 104 s each on 4 vCPUs (AMD EPYC).", "single points in four functionals, with PBE0's charges and bond orders, in the DFT code, 2 runs (4 to 12 atoms): 53 to 60 s each on 4 vCPUs (AMD EPYC).", "PBE0 single points without and with spin–orbit coupling, in the DFT code (16 atoms): 16 s on 8 vCPUs (AMD EPYC).", "CCSD(T) in a triple-zeta basis, and MP2 in a quadruple-zeta one, in the DFT code (16 atoms): 248 s on 16 vCPUs (AMD EPYC).", "PBE0 single points without and with spin–orbit coupling, in the DFT code, 2 runs (4 to 12 atoms): 4 to 7 s each on 4 vCPUs (AMD EPYC).", "CCSD(T) in a triple-zeta basis, and MP2 in a quadruple-zeta one, in the DFT code, 2 runs (4 to 12 atoms): 13 to 16 s each on 8 vCPUs (AMD EPYC).", "search for the saddle point, with the learned potential OrbMol-v2 (16 atoms): 684 s on 4 vCPUs (AMD EPYC)."]}